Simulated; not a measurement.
{"formula": "CsCuNpS3", "space_group": "Cmcm", "property": "a calculation that gave no result", "of": {"calculation": "the dielectric response"}, "method": {"name": "the dielectric response, for the crystal as relaxed in r²SCAN+rVV10", "program": "dft"}, "notes": ["Perturbation theory here doesn't take r²SCAN+rVV10 with spin. So this calculation moves atoms for the vibrations and the Born charges, and takes the electronic permittivity from HSE06, or failing that from PBEsol. It also repeats the whole in PBEsol, for comparison.", "The remaining notes are on the crystal's structure and ground state.", "A partly filled 5f shell has several states in r²SCAN, and a calculation can end in one that is up to 0.1 eV per atom above the lowest, with another gap and another ranking of the magnetic orders.", "The ground state's moments on neptunium are the spins alone, without the orbital moments that spin–orbit coupling brings. The real moments on neptunium, and their order, may be quite different, or they may vanish.", "r²SCAN puts the filled 5f levels of neptunium too high and the empty ones too low, so the real gap may be much wider than r²SCAN's.", "r²SCAN+rVV10 can choose the wrong magnetic order, or give one to a crystal that really has none."], "caution": "The crystal's structure or ground state is in some doubt; see the notes after the results.", "structure": {"cell": {"a": 3.984, "b": 15.132, "c": 10.293}, "sites": [["Cs", "4c", 0, 0.2602, 0.25], ["Cu", "4c", 0, 0.5354, 0.25], ["Np", "4a", 0, 0, 0], ["S", "4c", 0, 0.9489, 0.25], ["S", "8f", 0, 0.3856, 0.5598]], "relaxed_in": "r²SCAN+rVV10", "starting_structure": "a measured one from the Crystallography Open Database"}, "ground_state": {"method": "r²SCAN+rVV10", "program": "dft", "energy_above_hull_meV_per_atom": 0, "magnetic_order": "ferromagnetic", "kind_of_order_is_decided_in_this_method": false}, "notes_on_the_results": {"notes": ["The electrons settled in another state.", "The remaining notes are on the crystal's structure and ground state.", "The magnetic order is undecided, since the states that were compared may fill their orbitals differently."]}, "run_times": {"this_calculation": ["r²SCAN+rVV10 finite-difference Γ-point phonons with their ground state, with its SCF unconverged (12 atoms, 80 k-points, spin-polarised): 3.3 min on 16 vCPUs (AMD EPYC).", "r²SCAN+rVV10 single point with Berry-phase polarisation (12 atoms, 400 k-points, spin-polarised): 5.2 min on 16 vCPUs (AMD EPYC).", "Together these used 2.3 vCPU-hours."]}}